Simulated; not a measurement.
{"formula": "La2Ti2O7", "space_group": "P2_1", "property": "point defect", "of": {"defect": "Cl on O's site", "site": ["O", "2a", 0.4033, 0.7633, 0.0611]}, "method": {"name": "HSE06 supercell at one k-point, with the atoms relaxed from where r²SCAN left them after a search in PBEsol, and corrected for its size, with r²SCAN's changes of energy in a larger supercell of 176 atoms", "program": "VASP 6.6.1, with our DFT code for the band gap and the permittivities, and pydefect 0.10.1 for the correction", "known_error": "Twenty donors' levels were 0.13 eV from measured ones on average, but the eight deeper than 0.1 eV were 0.3 off and the worst 1.2; those tests had no larger supercell and no relaxation in the hybrid."}, "notes": ["Only the nearest neighbours are listed, so longer bonds may be left out. An element's sites are numbered in the order in which the structure lists them.", "In such a compound of Ti, HSE06's gap may be too wide as well as too narrow, and the levels' depths err with it.", "The remaining notes are on the crystal's structure and ground state.", "In a wide-gap oxide of Ti, V, Nb, Ta, Mo or W, the gap in r²SCAN is typically 0 to 15% below the measured edge of absorption, by our tests."], "caution": "Some of these results are doubtful; see the notes after them.", "values": {"host_band_gap_eV": 4.56, "stable_charges": null, "transition_levels": [{"charges": "+1/0", "above_valence_band_eV": null, "below_conduction_band_eV": null}]}, "structure": {"cell": {"a": 7.784, "b": 5.564, "c": 13.078, "beta": 98.57}, "sites": [["La", "2a", 0.1474, 0, 0.0819], ["La", "2a", 0.2267, 0.5906, 0.4026], ["La", "2a", 0.2792, 0.0963, 0.6148], ["La", "2a", 0.3505, 0.5429, 0.8894], ["Ti", "2a", 0.0318, 0.5845, 0.6193], ["Ti", "2a", 0.0775, 0.0533, 0.8225], ["Ti", "2a", 0.4168, 0.5491, 0.1741], ["Ti", "2a", 0.4726, 0.0858, 0.379], ["O", "2a", 0.0334, 0.3308, 0.5178], ["O", "2a", 0.0297, 0.8959, 0.686], ["O", "2a", 0.0864, 0.7929, 0.9076], ["O", "2a", 0.1033, 0.3861, 0.7266], ["O", "2a", 0.1216, 0.2734, 0.9303], ["O", "2a", 0.1741, 0.6319, 0.1952], ["O", "2a", 0.2233, 0.0508, 0.3924], ["O", "2a", 0.2733, 0.6612, 0.5932], ["O", "2a", 0.3274, 0.0217, 0.8084], ["O", "2a", 0.3834, 0.2782, 0.1028], ["O", "2a", 0.4033, 0.7633, 0.0611], ["O", "2a", 0.4381, 0.4001, 0.3154], ["O", "2a", 0.476, 0.3302, 0.5197], ["O", "2a", 0.4897, 0.8919, 0.2704]], "relaxed_in": "r²SCAN", "starting_structure": "a measured one from the Crystallography Open Database"}, "ground_state": {"method": "r²SCAN", "program": "our DFT code", "energy_above_hull_meV_per_atom": 0, "magnetic_order": "none"}, "notes_on_the_results": {"notes": ["Charges from +1 to −1 were calculated, in a supercell of 88 atoms whose images lie 9.6 Å apart. There, at one mean-value k-point, away from Γ, VASP relaxed 35 defect structures with PBEsol, and then, with r²SCAN, the best at each charge that the defect held. A relaxation stops, often at its first step in the second functional, once it is predicted to gain under 4 meV more in the first or 8 meV in the second, and that gain is counted. One that runs out of steps may have up to 50 meV left. The size correction (after Kumagai and Oba) uses a static permittivity of 39 to 93 by axis. Each of three sites of O had its own search through the charges. The numbers here are for the site O11, on which the defect costs least in r²SCAN, to within 0.05 eV, at a charge of 0. Of the 14 sites that O has, only three were calculated.", "VASP then relaxed the perfect cell and two of the defect's structures in HSE06, on the same lattice. The perfect cell's atoms moved by up to 0.03 Å, which gained 0.09 eV, and the defect's structures were given the same moves beforehand. The valence-band top is the perfect cell's highest level, moved by r²SCAN's step from its k-point to the true top. The gap of 4.56 eV is HSE06's by our DFT code on r²SCAN's structure, plus the 0.08 eV by which relaxing widened it at the cell's k-point.", "The study in r²SCAN has these doubts. An electron traps itself beside it by 0.44 eV, and in the perfect crystal by 0.32 eV, so the defect hardly binds it, and the energy and levels at a charge of 0 aren't counted. The hybrid started only from its structures, so a level beside a charge of 0 isn't settled here either.", "With r²SCAN, VASP also relaxed the states that are stable or nearly so in a larger supercell, of 176 atoms whose images lie 13.6 Å apart, and corrected them likewise. That changed their energies by 0.00 eV at +1 and −0.02 eV at 0. HSE06 wasn't run in that cell, and its energies at those charges are given the same changes.", "As the Fermi level rises through the gap, the defect's charge seems to go from +1 to 0. (+1/0) isn't settled, and came out 3.98 eV above the valence-band top and 0.58 eV below the conduction-band bottom. No negative state was found to be stable in the gap (but no starting structure put a second electron into the first one's distortion).", "Counting from the valence-band top, the study from r²SCAN's energies, in HSE06's gap of 4.48 eV on r²SCAN's structure, has (+1/0) at 4.05 eV. That study's energy at a charge of 0 isn't plain r²SCAN's, whose self-interaction tends to spread a carrier. The trapped electron's energy is taken from its orbital, as calculated in the same structure without that carrier. Not all of that study's levels are settled.", "At a charge of +1, it has 1 Ti at 2.42 Å, 1 O at 2.79 Å and 3 La at 2.80 to 2.83 Å, where O had 1 Ti at 1.88 Å, 3 La at 2.43 to 2.55 Å and 1 O at 2.93 Å, and lies 0.4 Å off the site. At a charge of 0, with one unpaired electron and 81% of the atoms' spin on one Ti, it has 1 Ti at 2.41 Å, 1 O at 2.76 Å and 3 La at 2.79 to 2.83 Å, where O had 1 Ti at 1.88 Å, 3 La at 2.43 to 2.55 Å and 1 O at 2.93 Å, and lies 0.4 Å off the site.", "The defect's own relaxation in HSE06 gained 0.03 eV at +1 and 0.06 eV at 0. With self-interaction taken out, the study in r²SCAN traps an electron 0.44 eV from the conduction-band bottom, at a charge of 0. Methods can differ by half an eV or more on such a carrier, even on one structure.", "The following capture's numbers are only for information, and aren't settled, since its level isn't. At a charge of 0 the defect can capture a hole from the valence-band top, which frees 3.98 eV. The atoms then move, by 2.2 amu^½ Å in mass-weighted distance, and give 0.93 eV to phonons, so the emission peaks at 3.06 eV. Of that relaxation, 0.27 eV is the correction for the cell's size, mostly for the ions' polarisation beyond it. The motion and its forces are only those within the cell. By the forces that set off that motion, the phonons' mean energy is 80 meV, and so the Huang–Rhys factor is 12. That makes the band 0.64 eV wide at half its height in the cold, and 0.67 eV at 300 K. The two states' parabolas cross 2.5 eV up, which is the classical barrier to capture without light. Any error in HSE06's gap passes into these energies.", "At a charge of −1 the extra electrons spread widely from each of the search's usual starting structures that settled in PBEsol, whose conduction band lies too low. A DX centre isn't ruled out.", "The levels on the other sites are only for information, and are from r²SCAN's energies in the first supercell, counted from HSE06's valence-band top. On O7 it costs 0.61 eV more in mid-gap, and has (+1/0) at 4.04 eV. On O8 it costs 1.73 eV more in mid-gap, and has (+1/0) at 4.05 eV."]}, "run_times": {"this_property": ["Our DFT code, r²SCAN single point (44 atoms, 18 k-points): 28 s on 4 vCPUs (Intel Xeon 6975P-C).", "Our DFT code, HSE06 single point with band energies (44 atoms, 12 k-points, bands at 7 k-points): 14 min on 16 vCPUs (AMD EPYC).", "Our DFT code, r²SCAN single point with band energies (44 atoms, 36 k-points, bands at 4 k-points): 53 s on 4 vCPUs (AMD EPYC 9R45).", "Our DFT code, r²SCAN DFPT Γ-point phonons, permittivity and Born charges with their ground state (44 atoms, 18 k-points, further k-points of its own for the field's response): 3.8 min on 16 vCPUs (AMD EPYC).", "Our DFT code, r²SCAN DFPT Γ-point phonons with their ground state (44 atoms, 72 k-points): 27 min on 16 vCPUs (AMD EPYC).", "pydefect, finite-size charge corrections, 46 runs: 2 to 6 s each on 4 vCPUs, summing to 1.8 min.", "Its runs, timed or not, include those on the perfect crystal, and the semilocal search for the defect's structures."]}}